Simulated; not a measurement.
{"material": "amorphous Ge₂₈As₂₇Te₂₆S₁₉", "family": "infrared chalcogenide glasses", "design": {"base": "Ge", "second": "As", "second_percent": 27, "third": "S", "third_percent": 19, "fourth": "Te", "fourth_percent": 26}, "nominal_atomic_percent": {"As": 27.0, "Ge": 28.0, "S": 19.0, "Te": 26.0}, "method": "One cell of this glass, which learned potentials quenched from the melt and DFT then relaxed. One cell's values scatter about the glass's. The melts were cooled under a load, which was chosen to bring six trial glasses near their measured densities. So fast a quench leaves more disorder than a real glass has, and the composition may really crystallise or unmix. VASP then calculated the cells in r²SCAN+rVV10 at one k-point, without spin. A cell counts as relaxed if no force is over 0.15 eV/Å. A learned potential proposes how the ions follow a strain or a field, and directions in which it slides are pinned. That can leave one cell's modulus a fifth too high. The moduli are Voigt's averages, an upper bound. Neighbours are counted within 0.4 Å of the sum of their covalent radii but not across four-membered rings, and their means are over the atoms. The mean bond length averages each kind of bond's median. The formation energy is from the elements' crystals and molecules, whose runs had their own cutoff and k-meshes, with no correction. The electrons' responses are plain r²SCAN's. The spectrum is of independent electrons on a finer mesh, with the empty bands raised by HSE06's shift. Tauc's line is fitted where α is 100,000 to 400,000 per cm. The index is at 1550 nm, from that spectrum alone. The index leaves out the defects' absorption, below the Tauc gap or under 0.25 eV in r²SCAN. A nearly gapless cell's index can be a fifth from the others'.", "check_against_measurements": {"summary": "Against measurements on chalcogenide films and glasses, this method's mean error, and its root-mean-square error in a change, were: density 3% low and 4% (32 cases, and 1 with no value); Young's modulus 14% low and 20% (32 cases); index 7% high and 11% (18 cases); dielectric constant κ 4% high and 24% (8 cases, and 2 with no value); Tauc gap 22% low and 29% (27 cases). Over amorphous materials of all sorts, they were 1% high and 2% for 50 bond lengths, and 1% high and 13% for 53 coordination numbers. Between like materials the Tauc gap did no better than predicting no change. There were too few cases to judge dielectric constant κ. No formation energy or thermal conductivity was compared.", "properties": {"density": {"bar": "met", "least_change_taken_as_resolved": "10%"}, "Young's modulus": {"bar": "missed, with an error in a change of 20%, against a bar of 13% and 44% for predicting no change", "least_change_taken_as_resolved": "22%"}, "refractive index": {"bar": "missed, with an error in a change of 11%, against a bar of 3.5% and 22% for predicting no change", "least_change_taken_as_resolved": "13%"}, "mean bond length": {"bar": "missed, with an error in a change of 2.7% among films, against a bar of 2% and 22% for predicting no change", "least_change_taken_as_resolved": "4%"}, "mean coordination number": {"bar": "missed, with an error in a change of 13% (15% among films), against a bar of 10% and 69% for predicting no change", "least_change_taken_as_resolved": "17%"}}, "failed": {"Tauc gap, between like materials": "an error in a change of 29%, against a bar of 9% and 24% for predicting no change"}}, "atoms_in_the_cell": {"As": 26, "Ge": 27, "S": 18, "Te": 25}, "density_g_per_cm3": 4.707, "youngs_modulus_gpa": 29.83, "mean_coordination": 2.854, "mean_bond_length_angstrom": 2.49, "formation_energy_ev_per_atom": -0.021, "refractive_index": 3.614, "tauc_gap_ev": 0.893, "bulk_modulus_gpa": 20.938, "shear_modulus_gpa": 11.814, "hse06_gap_between_levels_at_gamma_ev": 1.093, "failures": ["It gave no response to a field. Its Born charges missed their sum rule by over 0.1 e an atom, as a stalled run's can, and it is left out."], "structure_from_the_learned_potential": {"cubic_cell_side_angstrom": 13.884, "positions_angstrom": {"As": [[3.748, 13.8, 12.668], [8.932, 2.827, 6.027], [12.801, 6.412, 11.943], [7.577, 5.192, 3.2], [2.818, 0.625, 7.702], [8.445, 2.902, 3.533], [2.928, 11.245, 6.458], [8.127, 6.451, 6.446], [7.136, 12.021, 13.795], [7.516, 3.612, 11.179], [1.218, 7.292, 1.116], [7.375, 12.042, 11.316], [13.847, 10.711, 13.438], [0.924, 4.816, 1.171], [5.265, 3.335, 12.116], [9.735, 2.222, 9.165], [11.68, 9.608, 0.117], [9.116, 5.401, 8.481], [1.437, 13.848, 0.678], [9.454, 2.167, 11.65], [3.758, 8.183, 9.116], [5.529, 7.288, 12.6], [1.792, 9.154, 5.873], [4.895, 6.826, 7.412], [10.317, 13.648, 9.122], [9.562, 6.036, 4.453]], "Ge": [[8.41, 7.335, 9.964], [3.546, 7.492, 5.466], [4.694, 11.708, 13.513], [12.366, 12.084, 11.949], [9.24, 13.626, 11.347], [0.741, 1.22, 6.469], [7.954, 11.484, 2.508], [3.874, 12.251, 2.876], [11.385, 8.549, 11.798], [12.583, 4.8, 0.182], [1.072, 7.542, 12.582], [0.034, 12.853, 5.673], [0.079, 1.502, 13.199], [5.218, 1.541, 13.772], [9.281, 8.501, 7.032], [10.56, 13.515, 4.432], [3.455, 11.733, 10.327], [1.217, 5.268, 6.849], [6.137, 2.096, 3.869], [11.429, 6.066, 7.997], [12.715, 7.866, 1.511], [11.453, 2.636, 5.862], [4.374, 2.354, 2.058], [8.558, 0.39, 5.749], [9.803, 8.421, 3.79], [3.633, 2.765, 6.581], [5.852, 5.086, 13.728]], "S": [[1.587, 3.08, 5.443], [10.531, 12.824, 13.042], [4.563, 10.307, 11.788], [11.498, 8.265, 7.512], [0.855, 9.51, 11.622], [3.558, 10.676, 1.2], [8.222, 9.27, 8.836], [9.304, 7.657, 11.98], [10.182, 12.416, 2.547], [9.048, 9.901, 5.345], [11.869, 1.468, 3.996], [2.149, 5.917, 4.79], [6.539, 0.05, 4.768], [6.299, 6.692, 10.523], [11.377, 6.04, 1.608], [5.389, 3.544, 5.433], [11.782, 12.238, 5.832], [12.75, 1.84, 7.584]], "Te": [[5.159, 8.053, 3.517], [3.691, 4.62, 8.459], [8.511, 8.984, 1.649], [13.609, 0.244, 10.925], [11.765, 2.344, 0.408], [11.538, 10.513, 10.054], [8.252, 12.718, 7.799], [1.643, 3.569, 12.765], [1.28, 8.101, 8.187], [5.434, 13.727, 10.573], [8.318, 4.89, 0.687], [12.376, 5.14, 5.666], [12.366, 8.895, 3.842], [0.786, 11.898, 7.979], [1.223, 11.508, 3.631], [7.124, 2.55, 8.824], [4.744, 10.514, 8.23], [3.19, 6.256, 11.761], [4.235, 4.958, 1.9], [2.543, 2.007, 9.87], [7.526, 0.63, 0.62], [1.938, 1.592, 2.667], [13.201, 12.794, 1.857], [13.123, 5.018, 9.756], [5.382, 10.622, 4.475]]}}, "structure_relaxed_by_dft": {"cubic_cell_side_angstrom": 13.938, "positions_angstrom": {"As": [[3.727, 0.017, 12.792], [8.912, 2.889, 5.997], [12.983, 6.507, 11.941], [7.624, 5.348, 3.16], [2.432, 0.235, 7.851], [8.49, 3.02, 3.462], [2.976, 11.213, 6.351], [8.176, 6.507, 6.37], [7.103, 12.158, 13.871], [7.774, 3.501, 11.39], [1.22, 7.223, 1.139], [7.269, 12.099, 11.377], [13.763, 10.862, 13.639], [0.708, 4.774, 1.03], [5.43, 3.341, 12.183], [9.877, 2.095, 9.262], [11.702, 9.518, 0.105], [9.21, 5.375, 8.334], [1.393, 13.902, 0.687], [9.669, 1.964, 11.788], [4.009, 8.23, 9.227], [5.693, 7.273, 12.537], [1.724, 9.092, 6.122], [4.976, 6.81, 7.444], [10.294, 13.547, 9.078], [9.648, 6.142, 4.383]], "Ge": [[8.513, 7.237, 9.926], [3.489, 7.466, 5.584], [4.652, 11.832, 13.642], [12.362, 12.04, 11.955], [9.236, 13.532, 11.317], [0.637, 1.27, 6.542], [7.877, 11.548, 2.465], [3.848, 12.434, 2.972], [11.524, 8.517, 11.771], [12.384, 4.74, 13.928], [1.18, 7.673, 12.685], [13.904, 12.995, 5.582], [0.139, 1.515, 13.145], [5.258, 1.597, 13.881], [9.321, 8.541, 7.03], [10.494, 13.594, 4.452], [3.4, 11.78, 10.505], [1.283, 5.03, 6.799], [6.151, 2.305, 3.885], [11.549, 6.062, 7.916], [12.79, 7.824, 1.526], [11.419, 2.688, 5.853], [4.389, 2.463, 2.072], [8.504, 0.466, 5.755], [9.836, 8.551, 3.759], [4.067, 2.625, 6.702], [5.906, 5.131, 13.789]], "S": [[1.723, 2.984, 5.546], [10.351, 12.356, 12.902], [4.627, 10.395, 11.929], [11.559, 8.275, 7.479], [1.106, 9.78, 12.025], [3.619, 10.782, 1.327], [8.288, 9.233, 8.9], [9.477, 7.524, 11.919], [10.066, 12.548, 2.525], [9.1, 10.0, 5.372], [11.886, 1.443, 4.046], [2.162, 5.884, 4.783], [6.447, 0.252, 4.825], [6.475, 6.42, 10.549], [11.514, 6.0, 1.728], [5.439, 3.866, 5.343], [11.781, 12.27, 5.768], [12.666, 1.91, 7.616]], "Te": [[5.078, 8.177, 3.631], [3.77, 4.641, 8.467], [8.474, 9.053, 1.63], [13.43, 0.243, 10.913], [11.964, 1.983, 0.627], [11.927, 10.384, 9.974], [8.128, 12.808, 7.761], [1.586, 3.673, 12.682], [1.479, 8.239, 8.554], [5.329, 13.891, 10.646], [8.402, 5.087, 0.655], [12.497, 5.091, 5.579], [12.393, 9.101, 3.752], [0.733, 12.064, 8.011], [1.317, 11.613, 3.761], [7.253, 2.475, 9.037], [4.711, 10.657, 8.343], [3.277, 6.377, 11.761], [4.232, 5.076, 1.841], [2.514, 1.781, 9.882], [7.568, 0.66, 0.682], [1.945, 1.671, 2.606], [12.93, 13.302, 1.586], [13.129, 5.024, 9.807], [5.289, 10.727, 4.674]]}}, "run_times": ["melt and quench on a learned NEP in LAMMPS, and an anneal on PET-MAD-S 1.6, 6 runs (96 to 104 atoms): 1,545 to 1,751 s each on 4 vCPUs (AMD EPYC).", "r²SCAN+rVV10 relaxation in VASP, 6 runs (96 to 104 atoms): 631 to 1,416 s each on 16 vCPUs (AMD EPYC).", "r²SCAN response to a field in VASP, 4 runs (96 to 104 atoms): 2,117 to 4,062 s each on 16 vCPUs (AMD EPYC).", "r²SCAN+rVV10 force constants in VASP, 3 runs (96 to 104 atoms): 478 to 1,087 s each on 16 vCPUs (AMD EPYC, Intel Xeon).", "r²SCAN+rVV10 elastic constants in VASP, 6 runs (96 to 104 atoms): 954 to 1,570 s each on 16 vCPUs (AMD EPYC, Intel Xeon).", "HSE06 levels in VASP, 4 runs (96 to 104 atoms): 180 to 207 s each on 16 vCPUs (AMD EPYC).", "r²SCAN optical spectrum in VASP, 4 runs (96 to 104 atoms): 311 to 673 s each on 16 vCPUs (AMD EPYC, Intel Xeon)."]}